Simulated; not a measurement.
{"material": "amorphous In₅₆Zn₂₈Al₁₆ oxide", "nominal_atomic_percent": {"Al": 6.78, "In": 23.73, "O": 57.63, "Zn": 11.86}, "how_its_cells_were_made": "The learned potential PET-MAD-S 1.6 cooled 6 melts of about 98 atoms (starting temperature 3200 to 3500 K) at 71 to 220 K/ps, with its pressure corrected to DFT's, to 45% of their starting temperature, and then to 300 K in a few ps. VASP, in r²SCAN+rVV10 without spin, then relaxed each glass's atoms and volume at 0 K. Springs kept the hot anions from pairing. So fast a quench leaves more disorder than a real glass has, and the composition may really crystallise or unmix.", "cell": "Number 5 of 6. One cell's values scatter about the glass's.", "atoms_in_the_cell": {"Al": 6, "In": 24, "O": 57, "Zn": 12}, "structure": {"method": "A learned potential's quench, last relaxed in r²SCAN+rVV10 by our DFT code.", "cubic_cell_side_angstrom": 10.775, "positions_angstrom": {"Al": [[3.41, 3.5, 0.08], [10.45, 0.88, 8.48], [2.4, 2.25, 4.81], [7.25, 1.7, 1.76], [0.48, 4.9, 0.61], [2.0, 10.67, 3.2]], "In": [[3.71, 6.33, 7.4], [7.11, 0.18, 9.52], [9.28, 2.99, 10.3], [10.34, 2.48, 3.22], [9.99, 6.07, 3.33], [6.42, 7.16, 3.92], [0.56, 6.38, 8.28], [9.57, 3.79, 6.74], [4.84, 1.34, 6.45], [1.98, 3.43, 7.81], [6.45, 5.15, 1.5], [6.93, 6.08, 6.78], [8.17, 8.11, 1.3], [9.26, 8.29, 6.33], [2.11, 9.15, 8.35], [6.37, 3.63, 9.39], [1.28, 8.23, 1.11], [5.64, 9.07, 6.67], [4.6, 2.12, 2.92], [4.09, 0.54, 9.42], [3.01, 5.59, 2.54], [1.68, 1.18, 0.42], [6.04, 7.64, 9.66], [4.59, 8.99, 1.54]], "O": [[7.87, 9.0, 3.16], [10.27, 8.23, 8.06], [7.99, 6.3, 2.6], [2.24, 4.62, 0.78], [1.95, 7.59, 6.93], [0.04, 2.52, 7.98], [2.78, 2.45, 9.55], [8.95, 5.88, 7.31], [3.33, 4.75, 6.16], [7.36, 7.92, 5.75], [8.76, 0.45, 8.15], [5.98, 0.63, 2.35], [1.36, 7.7, 9.85], [5.92, 5.64, 8.51], [10.27, 9.05, 1.79], [5.63, 1.73, 8.5], [1.23, 9.71, 4.42], [6.04, 7.43, 0.97], [8.42, 9.87, 0.01], [10.24, 7.6, 4.66], [10.55, 4.99, 9.77], [2.81, 3.63, 3.74], [2.63, 9.76, 1.86], [4.06, 10.31, 7.47], [0.7, 1.87, 4.89], [2.54, 5.26, 8.84], [5.03, 7.19, 6.09], [6.37, 0.05, 5.7], [9.44, 10.23, 5.44], [8.26, 3.48, 8.47], [3.2, 7.25, 1.22], [8.83, 1.29, 2.4], [10.37, 4.31, 4.26], [10.5, 1.12, 10.29], [2.37, 10.4, 10.03], [6.64, 3.21, 2.5], [6.7, 5.14, 5.0], [10.47, 3.45, 1.24], [4.96, 4.27, 0.06], [7.77, 4.56, 0.02], [8.53, 2.49, 5.47], [8.17, 7.28, 10.1], [5.13, 8.76, 3.55], [5.35, 10.05, 10.53], [1.76, 6.4, 3.92], [0.65, 4.83, 6.82], [0.21, 6.35, 1.54], [2.91, 2.1, 6.49], [0.82, 0.91, 2.28], [6.93, 9.07, 8.35], [5.01, 5.55, 3.06], [0.83, 10.65, 7.65], [3.21, 0.9, 3.99], [5.33, 2.65, 4.88], [3.52, 2.08, 1.14], [7.4, 1.87, 0.0], [4.06, 7.77, 8.96]], "Zn": [[4.72, 4.58, 4.87], [9.76, 9.36, 3.69], [1.55, 4.91, 5.1], [0.49, 0.17, 5.79], [9.74, 0.07, 1.14], [9.0, 8.84, 9.26], [7.18, 3.31, 4.44], [6.49, 10.21, 3.79], [8.21, 0.74, 6.24], [3.04, 6.57, 10.21], [1.48, 7.92, 5.05], [8.65, 5.6, 9.32]]}}, "density": {"method": "The volume that VASP's r²SCAN+rVV10 gave after the learned potential's quench.", "known_error": "It was 4% from the measured density (root mean square) in 45 oxide glasses and dense films.", "g_per_cm3": 6.12}, "thermal_conductivity": {"method": "Calculated by the harmonic theory of Allen and Feldman, in r²SCAN+rVV10 without spin, by our plane-wave PAW DFT code. That relaxed the cell's atoms again at its volume, to 0.003 eV/Å, and found its force constants by perturbation theory, at 500 eV and Γ. They were interpolated to 4×4×4 wavevectors, with the long-ranged forces of the Born charges. A mode's diffusivity sums its couplings to the others by the heat flux, and we gave that sum's delta function a Gaussian's standard deviation of 1 meV, which is four spacings of the lower half of the modes. The modes have Bose–Einstein statistics, and the structure is frozen at every temperature. Anharmonicity, the long free paths of sound waves, any electrons' heat and a film's interfaces are left out.", "known_error": "It usually reads low, and it failed its check on films. For about 55 bulk oxide glasses at room temperature, it gave a median 0.8 of the measured value, and 0.65 to 1.1 for eight in ten. About a quarter of those were measured as diffusivities, which we multiplied by our own heat capacities. For 19 oxide and nitride films the median was 0.8 too, but that range was 0.5 to 1.6, and it predicted the changes between one laboratory's films no better than assuming none. In–Zn and In–Ga–Zn oxides read 0.45 to 0.75, and no oxide of Hf or Zr could be checked. Other temperatures are nearly unchecked, and the cold values can be much lower still, as Si₃N₄'s was at 100 K.", "cautions": ["Some of these results are doubtful; see the notes after them."], "at_300_k_w_per_m_k": 0.762, "along_x_y_and_z_at_300_k_w_per_m_k": [0.716, 0.753, 0.816], "by_temperature_w_per_m_k": {"100 K": 0.446, "150 K": 0.576, "200 K": 0.663, "250 K": 0.722, "300 K": 0.762, "400 K": 0.81, "500 K": 0.836, "600 K": 0.851}, "notes_on_the_results": {"cautions": ["In this cell, some interpolated modes away from Γ are imaginary, and are left out."]}}, "dielectric_response": {"method": "Perturbation theory in r²SCAN+rVV10 by our DFT code, on a shifted 2×2×2 mesh, with the ions' part from the harmonic modes at Γ. One soft mode can dominate that part in a cell.", "known_error": "These weren't themselves checked against measurements. In 356 oxide cells both constants were a median 2% above those of a method in VASP, whose static constant erred by about 25% against measured oxides. That one was 1.6 to 1.8 times too high for five of nine films with much La or Zr, and only 0.4 to 0.6 of the four highest measured constants, those of Nb₂O₅, SrTa₂O₆, LaLuO₃ and a bismuth borate.", "electronic_dielectric_constant": 4.24, "static_dielectric_constant": 26.8, "mean_born_charges_e": {"Al": 2.67, "In": 3.24, "O": -2.09, "Zn": 2.11}}, "notes_on_the_results": {"remarks": ["1 of the 6 melts showed Bragg peaks at first, and ended amorphous only when cooled again, faster."]}, "run_times": ["r²SCAN+rVV10 relaxation, perturbation theory with a field and Allen–Feldman sums in our DFT code (99 atoms): 701 s on 16 vCPUs (AMD EPYC)."]}